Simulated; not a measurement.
{"material": "amorphous Zr₅₃W₃₂Y₁₅", "family": "amorphous metals", "design": {"base": "Zr", "second": "W", "second_percent": 32, "third": "Y", "third_percent": 15, "fourth": null, "fourth_percent": 0}, "nominal_atomic_percent": {"W": 32.0, "Y": 15.0, "Zr": 53.0}, "method": "One cell of this glass, which learned potentials quenched from the melt and DFT then relaxed. One cell's values scatter about the glass's. So fast a quench leaves more disorder than a real glass has, and the composition may really crystallise or unmix. VASP then calculated the cells in r²SCAN at one k-point, without spin. A cell counts as relaxed if no force is over 0.15 eV/Å. For the moduli, our DFT code relaxed the atoms of this cell further, to a tolerance of 0.01 eV/Å, in r²SCAN at one k-point, at VASP's volume and with spin treated as in VASP. No atom moved by more than 0.10 Å. Our DFT code then relaxed the atoms again under each of six strains, at ±1%. A cell gives no moduli if an atom then moves by over 0.15 Å. One k-point is coarse for a metal, so a finer mesh could move the moduli either way. The moduli are Voigt's averages, an upper bound. Neighbours are counted within the mean of their solid-angle shells, and their means are over the atoms. The mean bond length averages each kind of bond's median. The formation energy is from the elements' crystals and molecules, whose runs had their own cutoff and k-meshes, with no correction.", "check_against_measurements": {"summary": "Against measurements on amorphous metals, this method's mean error, and its root-mean-square error in a change, were: density 3% high and 9% (31 cases); Young's modulus 9% low and 17% (58 cases, and 2 with no value). Over amorphous materials of all sorts, they were 1% high and 2% for 50 bond lengths, and 1% high and 13% for 53 coordination numbers. No formation energy or thermal conductivity was compared. Magnetisations were compared almost only for alloys rich in Fe, Co and Ni. The spins start parallel, so a dilute alloy can keep a moment here and really be no ferromagnet, as Co₄₅Y₅₅ did, with 0.12 T. Moduli for which DFT relaxed the atoms under strain, as here, weren't compared with measurements. In those that were, a learned potential proposed how the atoms shift, which relaxes them less fully, and so gives stiffer values. So this record's method is probably further below measured moduli, on average, than that comparison shows.", "properties": {"density": {"bar": "missed, with an error in a change of 9%, against a bar of 5.5% and 80% for predicting no change", "least_change_taken_as_resolved": "10%"}, "Young's modulus": {"bar": "unchecked", "least_change_taken_as_resolved": "22%"}}}, "atoms_in_the_cell": {"W": 32, "Y": 14, "Zr": 52}, "density_g_per_cm3": 9.149, "youngs_modulus_gpa": 66.802, "mean_coordination": 12.408, "mean_bond_length_angstrom": 3.156, "formation_energy_ev_per_atom": 0.264, "bulk_modulus_gpa": 100.359, "shear_modulus_gpa": 24.046, "failures": [], "structure_from_the_learned_potential": {"cubic_cell_side_angstrom": 12.934, "positions_angstrom": {"W": [[12.862, 8.814, 7.095], [5.231, 3.727, 1.293], [4.154, 6.956, 10.702], [12.903, 11.021, 9.5], [6.392, 2.79, 3.56], [9.963, 7.704, 5.951], [1.245, 1.228, 1.974], [6.656, 11.755, 6.349], [11.307, 6.882, 8.073], [7.594, 6.493, 5.494], [7.087, 8.315, 1.453], [9.736, 9.925, 1.771], [8.729, 8.273, 3.582], [11.52, 3.158, 11.312], [1.154, 0.239, 8.468], [0.868, 6.429, 2.036], [11.966, 2.238, 1.164], [0.745, 10.179, 11.946], [5.781, 1.381, 9.432], [12.025, 5.557, 0.169], [2.282, 7.947, 6.409], [10.218, 1.296, 12.563], [4.828, 7.237, 5.936], [5.991, 8.017, 3.691], [2.868, 4.784, 1.962], [9.754, 4.191, 0.201], [7.953, 0.46, 11.942], [3.379, 1.918, 0.64], [5.619, 3.882, 9.288], [7.802, 2.527, 0.769], [1.985, 9.388, 1.177], [8.091, 4.047, 4.852]], "Y": [[3.316, 2.509, 7.397], [5.339, 12.119, 11.557], [10.879, 0.649, 9.223], [6.948, 5.366, 11.856], [10.483, 11.059, 11.808], [10.462, 10.067, 8.142], [7.341, 1.739, 7.146], [1.056, 10.21, 4.1], [7.625, 11.655, 9.22], [10.601, 6.128, 2.734], [9.496, 7.566, 0.014], [4.727, 9.187, 8.496], [6.807, 8.68, 11.288], [0.171, 3.809, 3.497]], "Zr": [[0.092, 2.274, 6.583], [3.364, 5.722, 8.369], [5.089, 5.273, 3.723], [11.848, 8.273, 10.627], [10.022, 5.579, 10.65], [11.074, 3.789, 8.529], [5.643, 4.392, 6.478], [9.257, 12.075, 6.035], [2.617, 12.063, 0.17], [4.606, 6.831, 0.851], [12.294, 12.125, 6.598], [2.484, 5.276, 5.208], [3.739, 9.287, 11.918], [5.739, 2.316, 11.893], [6.268, 6.49, 8.678], [7.304, 10.772, 3.647], [9.785, 2.902, 2.779], [8.915, 7.799, 8.946], [10.181, 2.133, 5.974], [3.035, 7.728, 3.47], [2.604, 11.419, 10.078], [4.483, 10.123, 5.231], [12.052, 0.643, 3.888], [8.005, 0.87, 4.11], [5.795, 0.594, 1.722], [1.656, 7.05, 12.428], [7.394, 9.139, 6.402], [3.657, 4.491, 11.574], [2.031, 10.699, 7.178], [10.86, 10.197, 4.225], [1.941, 0.344, 5.371], [4.495, 12.456, 7.883], [3.056, 12.317, 2.897], [3.45, 2.519, 3.579], [5.08, 0.337, 4.909], [7.573, 10.955, 0.509], [0.777, 2.787, 9.56], [8.508, 4.916, 7.768], [7.577, 5.462, 2.157], [1.651, 8.296, 9.377], [12.294, 8.672, 1.373], [3.175, 1.491, 10.546], [0.534, 5.541, 7.289], [12.743, 7.242, 4.736], [8.499, 2.727, 10.404], [10.673, 5.027, 5.633], [1.112, 3.607, 12.887], [0.279, 5.483, 10.372], [9.634, 12.684, 1.916], [0.218, 0.471, 11.673], [12.588, 11.783, 1.408], [4.77, 10.035, 1.859]]}}, "structure_relaxed_by_dft": {"cubic_cell_side_angstrom": 12.916, "positions_angstrom": {"W": [[12.812, 8.822, 7.047], [5.186, 3.772, 1.279], [4.16, 6.972, 10.708], [12.881, 11.01, 9.421], [6.439, 2.879, 3.465], [9.893, 7.65, 5.969], [1.235, 1.241, 2.01], [6.712, 11.8, 6.324], [11.309, 6.852, 8.085], [7.494, 6.506, 5.569], [7.073, 8.317, 1.457], [9.748, 10.018, 1.96], [8.694, 8.273, 3.585], [11.552, 3.156, 11.314], [1.138, 0.271, 8.481], [0.826, 6.414, 2.035], [11.965, 2.216, 1.189], [0.72, 10.198, 11.93], [5.806, 1.214, 9.469], [12.022, 5.67, 0.08], [2.288, 7.901, 6.396], [10.221, 1.33, 12.506], [4.868, 7.218, 5.976], [6.003, 8.081, 3.676], [2.842, 4.846, 1.977], [9.714, 4.197, 0.189], [7.92, 0.443, 11.945], [3.367, 1.96, 0.678], [5.568, 3.68, 9.251], [7.808, 2.559, 0.797], [1.94, 9.382, 1.177], [8.063, 4.041, 4.877]], "Y": [[3.262, 2.455, 7.348], [5.307, 12.076, 11.611], [10.887, 0.639, 9.229], [6.957, 5.321, 11.797], [10.525, 11.06, 11.859], [10.423, 10.018, 8.167], [7.31, 1.74, 7.156], [1.051, 10.096, 4.075], [7.641, 11.566, 9.246], [10.642, 6.175, 2.715], [9.488, 7.605, 0.037], [4.758, 9.159, 8.473], [6.78, 8.648, 11.297], [0.176, 3.764, 3.578]], "Zr": [[0.026, 2.208, 6.562], [3.362, 5.683, 8.4], [5.061, 5.359, 3.688], [11.905, 8.217, 10.662], [10.042, 5.58, 10.64], [11.073, 3.762, 8.533], [5.541, 4.322, 6.375], [9.343, 12.017, 5.757], [2.563, 12.158, 0.114], [4.658, 6.83, 0.801], [12.268, 12.053, 6.534], [2.481, 5.216, 5.207], [3.696, 9.306, 11.849], [5.703, 2.3, 11.946], [6.218, 6.399, 8.638], [7.227, 10.818, 3.586], [9.793, 2.968, 2.769], [8.871, 7.759, 8.908], [10.162, 2.151, 5.995], [3.041, 7.709, 3.415], [2.647, 11.441, 10.064], [4.469, 10.075, 5.227], [11.943, 0.617, 3.865], [8.007, 0.933, 4.122], [5.767, 0.574, 1.715], [1.688, 7.04, 12.446], [7.406, 9.162, 6.41], [3.672, 4.52, 11.539], [2.002, 10.712, 7.126], [10.996, 9.951, 4.431], [1.893, 0.344, 5.249], [4.409, 12.418, 7.759], [3.052, 12.208, 2.847], [3.5, 2.52, 3.631], [5.108, 0.29, 4.801], [7.597, 10.996, 0.518], [0.843, 2.796, 9.611], [8.429, 4.85, 7.807], [7.613, 5.456, 2.131], [1.654, 8.338, 9.322], [12.226, 8.678, 1.353], [3.176, 1.506, 10.557], [0.581, 5.544, 7.334], [12.728, 7.162, 4.759], [8.441, 2.705, 10.413], [10.611, 5.049, 5.67], [1.106, 3.646, 12.879], [0.361, 5.507, 10.329], [9.616, 12.818, 1.869], [0.196, 0.487, 11.7], [12.591, 11.734, 1.44], [4.776, 10.048, 1.774]]}}, "run_times": ["tight r²SCAN relaxation in our DFT code, 6 runs (96 to 102 atoms): 33 to 257 s each on 16 vCPUs (AMD EPYC, Intel Xeon).", "r²SCAN relaxations in our DFT code at a strain of each sign, 20 runs (96 to 102 atoms): 61 to 545 s each on 16 vCPUs (AMD EPYC, Intel Xeon)."]}